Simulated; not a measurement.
{"formula": "Ba3CaTc2O9", "space_group": "P-3m1", "property": "Bader charges", "method": {"name": "r²SCAN, with Bader's analysis of the density", "program": "our DFT code", "known_error": "In our tests on over 100 crystals, our DFT code's and VASP's mean charges of an element differed by 0.01 e in the median, and by about 0.3 e at most, in perchlorates, where our DFT code's match a calculation with all the electrons."}, "notes": ["Sites are numbered by element in the order of the structure's list, and are given only where an element's atoms differ by 0.05 e or more.", "A range is over the atoms of one site, which the magnetic order or its distortion makes unlike.", "A Bader charge is not an oxidation state: in a salt it's usually smaller, and in an alloy it also counts how the atoms share the space.", "Our own script averages the atoms' charges, and gives any maximum of the density on a bond between two like atoms of a non-metal or metalloid to those atoms.", "The remaining notes are on the crystal's structure and ground state.", "r²SCAN can choose the wrong magnetic order, or give one to a crystal that really has none."], "caution": "The crystal's structure or ground state is in some doubt; see the notes after the results.", "structure": {"cell": {"a": 5.822, "c": 7.176}, "sites": [["Ba", "1a", 0, 0, 0], ["Ba", "2d", "1/3", "2/3", 0.3337], ["Ca", "1b", 0, 0, 0.5], ["Tc", "2d", "1/3", "2/3", 0.8399], ["O", "3e", 0.5, 0, 0], ["O", "6i", 0.1791, 0.8209, 0.688]], "relaxed_in": "r²SCAN", "starting_structure": "a calculated one from the Alexandria database"}, "values": {"mean_charges_e": {"Ba": 1.59, "Ca": 1.55, "Tc": 2.3, "O": -1.21}, "charges_of_unlike_sites_e": {"O1": {"from": -1.24, "to": -1.17}, "O2": -1.22}, "mean_basin_volumes_Å3": {"Ba": 22.0, "Ca": 10.5, "Tc": 9.6, "O": 12.8}}, "ground_state": {"method": "r²SCAN", "program": "our DFT code", "energy_above_hull_meV_per_atom": 0, "magnetic_order": "antiferromagnetic", "kind_of_order_is_decided_in_this_method": false}, "notes_on_the_results": {"notes": ["The remaining notes are on the crystal's structure and ground state.", "The magnetic order is in doubt, since the runs that ranked the orders may have filled the orbitals differently.", "In its magnetic order, a distortion strains the crystal by up to 1.5% and shifts atoms by up to 0.02 Å, which is averaged out in the structure that is given.", "Without a U, the gap in r²SCAN of a compound with moments on an open d shell can be several times too narrow."]}, "run_times": {"this_property": ["Our DFT code, r²SCAN single point with Bader charges (30 atoms, 288 k-points, spin-polarised): 2.4 min on 16 vCPUs (Intel Xeon)."]}}